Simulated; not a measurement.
{"material": "amorphous In₀.₉Er₀.₁O₁.₅ on monolayer WS₂", "family": "amorphous insulators on monolayer channels", "design": {"channel": "WS2", "host": "In", "guest": "Er", "share": 0.1, "nitrogen": 0}, "what": "one periodic stack of amorphous In₀.₉Er₀.₁O₁.₅ and monolayer WS₂, with two interfaces", "formula": "Er5In45W12H8O79S24", "method": "A stack is periodic, with one perfect trigonal prismatic sheet of 12 formula units between the two faces of a film of the insulator. The film was melted and quenched alone by the learned potential PET-MAD, with every mass set to 25 u, and four hydrogens on each face, which extra anions balance (two H₂O in an oxide). Restraints kept it within 21 Å, the anions apart, and each hydrogen on an anion near its face. That potential, with D3's dispersion, laid the sheet on the film and set the stack's height. Then r²SCAN+rVV10 relaxed its atoms for up to about eight steps at Γ, and r²SCAN at one other k-point lined up the sheet and the film's middle by the potentials at their atoms. The insulator's edges are medians over 6 cells of the glass alone, which PET-MAD quenched and r²SCAN relaxed. They are from PBE0 with 1/ε∞ of exact exchange, in one snapshot of PET-MAD's zero-point and 300 K vibrations. The sheet is cut from the 2H crystal, as r²SCAN+rVV10 relaxes that. Its edges are the free sheet's in HSE06, each moved as spin–orbit coupling moves r²SCAN's. The code is our DFT code, but for the crystal, the spin–orbit shifts and the glass's ε∞, which are VASP's.", "check_against_measurements": {"summary": "This method failed its check, against 20 barriers for holes by photoemission on MoS₂ and WS₂ of one or more layers. A change of insulator was 1.31 eV off (root mean square), where 0.5 was allowed and predicting no change gives 1.28. The values were 1.0 eV off, and the worst, one each of TiO₂ and ZnO, 2.5 eV. Three changes of channel on silica were 0.95 eV off, against 0.57. Six conduction edges by internal photoemission were from 0.4 eV too low to 1.4 eV too high. These figures are from before hydrogen was tethered to the anions in the melt. The channel's gap, which the barrier for electrons subtracts, is unchecked, as are the density, the permittivity and the bonds.", "properties": {}}, "known_limit": "Where our DFT code holds a lanthanide's 4f shell in the core, it uses pslibrary's PAW files with an added f projector. That projector was set by agreement with VASP, so a repeat in VASP isn't wholly independent.", "caveats": ["The barriers rest on the dipoles of the film's faces, which the potential and the assumed amount of hydrogen set, and the standard errors leave that out. The potential feels no long-range field, and nothing keeps a film unpolarised. So a stack's barriers are for the film's middle, between faces whose own can differ by 2 eV. An insulator that is grown on a sheet may meet it quite differently, and its screening of the sheet's gap isn't included.", "A stack has a gap if r²SCAN gives it over 0.3 eV at its one k-point. The others are averaged in, and the mean is unsound if they are the majority.", "The learned potential treated Er as Y. DFT has Er with its 4f shell in the core, so the edges leave out any 4f levels.", "By our own rule, a cell is partly crystallised if its cations' strongest Bragg peak is over half a perfect crystal's. Glassy ones have 0.15 to 0.4 of it, and some lie between.", "The hybrid's gaps of these glasses can miss those of real films by about 2 eV either way. Silica's is 9.9 eV against a measured 8.9 (Afanas'ev and Stesmans, 2000).", "The quick quench leaves defects in some films, such as molecules of water, or silicon with under four anions."], "this_stack": {"electron_barrier_ev": -0.536, "hole_barrier_ev": 1.154, "r2scan_gap_at_one_k_point_ev": 1.912}, "mean_of_all_stacks": {"electron_barrier_ev": -0.679, "hole_barrier_ev": 1.299, "percent_with_a_gap": 100.0}, "partly_crystallised": false, "strongest_bragg_peak_of_the_cations": 0.235, "closest_pair_across_without_hydrogen": {"atoms": "S–O", "angstrom": 2.92}, "hydrogens_on_no_anion": 0, "oxygens_with_two_or_more_hydrogens": 0, "quench_ps": 15.3, "structure_from_learned_potential": {"lattice_angstrom": [[10.97, 0.0, 0.0], [-5.485, 9.5, 0.0], [0.0, 0.0, 25.251]], "sites_fractional": [["W", 0.1628, 0.66, 0.0526], ["S", 0.8282, 0.3257, 0.9905], ["S", 0.827, 0.3261, 0.1131], ["W", 0.3278, 0.994, 0.0539], ["S", 0.9955, 0.6599, 0.9908], ["S", 0.996, 0.6582, 0.1139], ["W", 0.1612, 0.1589, 0.0541], ["S", 0.8285, 0.8254, 0.9915], ["S", 0.8295, 0.8278, 0.1154], ["W", 0.3291, 0.4929, 0.0534], ["S", 0.9958, 0.1596, 0.9914], ["S", 0.994, 0.1608, 0.1152], ["W", 0.4958, 0.8274, 0.0533], ["S", 0.1636, 0.4933, 0.991], ["S", 0.1626, 0.4937, 0.1143], ["W", 0.4947, 0.3261, 0.0539], ["S", 0.1613, 0.9933, 0.9917], ["S", 0.1605, 0.9919, 0.116], ["W", 0.6628, 0.6598, 0.0539], ["S", 0.3274, 0.3247, 0.9924], ["S", 0.3281, 0.327, 0.1159], ["W", 0.8286, 0.9931, 0.053], ["S", 0.4968, 0.6606, 0.9924], ["S", 0.495, 0.6605, 0.1154], ["W", 0.6607, 0.1582, 0.0527], ["S", 0.3292, 0.829, 0.9919], ["S", 0.3286, 0.8264, 0.115], ["W", 0.8282, 0.4932, 0.0523], ["S", 0.494, 0.1597, 0.9915], ["S", 0.4963, 0.1599, 0.1157], ["W", 0.9954, 0.8263, 0.0534], ["S", 0.6602, 0.4927, 0.9914], ["S", 0.6635, 0.4935, 0.1154], ["W", 0.9957, 0.3265, 0.0526], ["S", 0.6619, 0.9923, 0.9909], ["S", 0.662, 0.9932, 0.1148], ["In", 0.1769, 0.0301, 0.4524], ["In", 0.2374, 0.5918, 0.6033], ["O", 0.4475, 0.4561, 0.5869], ["O", 0.4455, 0.3664, 0.3302], ["O", 0.125, 0.6267, 0.4306], ["O", 0.0451, 0.557, 0.3224], ["In", 0.1434, 0.0946, 0.6996], ["O", 0.8856, 0.9849, 0.8776], ["In", 0.5047, 0.237, 0.7736], ["In", 0.0932, 0.4564, 0.4797], ["In", 0.8529, 0.911, 0.5416], ["O", 0.2928, 0.86, 0.3673], ["O", 0.4043, 0.0907, 0.2794], ["In", 0.1928, 0.0091, 0.5809], ["O", 0.0122, 0.1119, 0.5702], ["O", 0.0921, 0.8067, 0.8714], ["O", 0.1771, 0.6904, 0.6667], ["In", 0.9035, 0.1869, 0.6131], ["O", 0.6921, 0.0334, 0.6305], ["O", 0.7674, 0.1392, 0.2269], ["O", 0.3652, 0.714, 0.888], ["O", 0.5748, 0.1222, 0.4807], ["O", 0.6151, 0.5236, 0.6913], ["O", 0.2723, 0.7984, 0.7951], ["O", 0.2908, 0.0525, 0.7367], ["O", 0.2496, 0.4641, 0.5272], ["O", 0.9704, 0.2852, 0.3295], ["O", 0.2494, 0.4671, 0.404], ["O", 0.6667, 0.2066, 0.3585], ["In", 0.0626, 0.7339, 0.367], ["In", 0.6504, 0.5189, 0.3154], ["O", 0.7394, 0.4033, 0.2725], ["O", 0.3541, 0.9635, 0.5957], ["O", 0.3934, 0.4761, 0.8878], ["In", 0.3392, 0.7051, 0.4028], ["In", 0.6119, 0.8175, 0.3183], ["In", 0.9138, 0.819, 0.8568], ["Er", 0.4793, 0.052, 0.3999], ["O", 0.6225, 0.8672, 0.8211], ["In", 0.5054, 0.9519, 0.7972], ["In", 0.1638, 0.6642, 0.8589], ["In", 0.2828, 0.6714, 0.7351], ["O", 0.1694, 0.6883, 0.2228], ["In", 0.9745, 0.1919, 0.2548], ["O", 0.289, 0.1941, 0.6339], ["O", 0.9238, 0.308, 0.4333], ["In", 0.5181, 0.6648, 0.8458], ["O", 0.8706, 0.3168, 0.6729], ["O", 0.8535, 0.5747, 0.6268], ["O", 0.1298, 0.3794, 0.6315], ["O", 0.729, 0.3795, 0.7961], ["O", 0.1561, 0.1531, 0.3839], ["O", 0.7476, 0.7941, 0.6076], ["Er", 0.2133, 0.3512, 0.8259], ["In", 0.8468, 0.7514, 0.6678], ["O", 0.8159, 0.5544, 0.3713], ["O", 0.9936, 0.3857, 0.216], ["In", 0.0761, 0.7356, 0.4924], ["O", 0.4412, 0.733, 0.4754], ["O", 0.0627, 0.4513, 0.8598], ["O", 0.558, 0.8993, 0.3877], ["In", 0.192, 0.466, 0.3214], ["O", 0.5195, 0.4529, 0.467], ["O", 0.9921, 0.2273, 0.7949], ["O", 0.3546, 0.5684, 0.7876], ["In", 0.3655, 0.3619, 0.4051], ["O", 0.626, 0.3227, 0.5672], ["In", 0.6231, 0.1715, 0.2771], ["O", 0.3635, 0.6736, 0.3193], ["In", 0.2949, 0.9198, 0.6746], ["In", 0.0537, 0.3178, 0.7117], ["In", 0.9538, 0.5418, 0.2467], ["O", 0.7041, 0.7271, 0.4991], ["O", 0.723, 0.8159, 0.7166], ["O", 0.2309, 0.3034, 0.7376], ["In", 0.6574, 0.8443, 0.4443], ["In", 0.9151, 0.8595, 0.2725], ["O", 0.8613, 0.5575, 0.4873], ["In", 0.4857, 0.6008, 0.5271], ["In", 0.2105, 0.971, 0.8128], ["O", 0.8412, 0.9811, 0.3186], ["O", 0.0893, 0.593, 0.5471], ["O", 0.084, 0.9071, 0.6546], ["O", 0.7143, 0.6624, 0.8405], ["O", 0.2899, 0.912, 0.483], ["O", 0.957, 0.1038, 0.6924], ["O", 0.4898, 0.4136, 0.7892], ["O", 0.0116, 0.943, 0.7865], ["In", 0.2283, 0.2993, 0.5763], ["O", 0.676, 0.9599, 0.5231], ["O", 0.2754, 0.1721, 0.5206], ["O", 0.0495, 0.0549, 0.2395], ["O", 0.0156, 0.831, 0.4263], ["O", 0.5481, 0.2333, 0.693], ["In", 0.665, 0.1381, 0.6906], ["In", 0.7815, 0.1576, 0.4879], ["O", 0.0356, 0.8908, 0.5274], ["In", 0.8884, 0.3394, 0.807], ["In", 0.7393, 0.61, 0.4405], ["O", 0.8643, 0.0267, 0.4507], ["O", 0.6946, 0.704, 0.2756], ["O", 0.4359, 0.0798, 0.8298], ["In", 0.4242, 0.4854, 0.7215], ["O", 0.5455, 0.9379, 0.2721], ["O", 0.1963, 0.3186, 0.2736], ["O", 0.7121, 0.1202, 0.7696], ["Er", 0.8337, 0.9914, 0.7753], ["In", 0.9513, 0.1267, 0.3809], ["O", 0.3922, 0.6249, 0.6771], ["O", 0.0623, 0.4949, 0.7489], ["O", 0.9028, 0.6658, 0.7338], ["In", 0.8472, 0.466, 0.5599], ["In", 0.7119, 0.5534, 0.7713], ["O", 0.387, 0.1813, 0.4251], ["In", 0.5924, 0.8143, 0.6515], ["In", 0.5365, 0.3612, 0.6327], ["Er", 0.3189, 0.8525, 0.281], ["O", 0.8982, 0.689, 0.2195], ["In", 0.4939, 0.2612, 0.5018], ["In", 0.9581, 0.5429, 0.6877], ["O", 0.0998, 0.8718, 0.3024], ["O", 0.4444, 0.7435, 0.5821], ["O", 0.2217, 0.1583, 0.8556], ["Er", 0.2427, 0.15, 0.2976], ["In", 0.8631, 0.3859, 0.3659], ["O", 0.8981, 0.3051, 0.5458], ["O", 0.4654, 0.9072, 0.7112], ["O", 0.642, 0.6877, 0.3862], ["In", 0.455, 0.9099, 0.5317], ["H", 0.9164, 0.333, 0.1918], ["H", 0.7002, 0.038, 0.2302], ["H", 0.1963, 0.6325, 0.2016], ["H", 0.7996, 0.641, 0.2103], ["H", 0.2904, 0.1789, 0.8831], ["H", 0.9801, 0.0592, 0.8856], ["H", 0.4495, 0.4354, 0.8987], ["H", 0.3522, 0.6621, 0.9203]]}, "structure_after_r2scan": {"lattice_angstrom": [[10.97, 0.0, 0.0], [-5.485, 9.5, 0.0], [0.0, 0.0, 25.251]], "sites_fractional": [["W", 0.185, 0.6661, 0.0508], ["S", 0.8506, 0.3316, 0.9878], ["S", 0.8488, 0.3317, 0.1111], ["W", 0.3504, 0.9999, 0.0521], ["S", 0.0188, 0.6661, 0.9882], ["S", 0.0176, 0.6641, 0.1123], ["W", 0.1836, 0.1651, 0.0522], ["S", 0.8518, 0.832, 0.9884], ["S", 0.851, 0.8335, 0.1127], ["W", 0.3517, 0.499, 0.0512], ["S", 0.0189, 0.1661, 0.9888], ["S", 0.0155, 0.1661, 0.1134], ["W", 0.518, 0.833, 0.0507], ["S", 0.1852, 0.4987, 0.9891], ["S", 0.1845, 0.4989, 0.1129], ["W", 0.5175, 0.332, 0.0514], ["S", 0.1845, 0.0, 0.9895], ["S", 0.1827, 0.9977, 0.1144], ["W", 0.6848, 0.666, 0.0508], ["S", 0.3498, 0.3301, 0.99], ["S", 0.3513, 0.3326, 0.114], ["W", 0.8506, 0.9992, 0.0503], ["S", 0.5184, 0.6662, 0.9889], ["S", 0.5184, 0.6665, 0.1131], ["W", 0.6831, 0.1645, 0.0501], ["S", 0.3511, 0.8361, 0.9897], ["S", 0.3517, 0.8324, 0.1134], ["W", 0.8508, 0.4992, 0.0498], ["S", 0.5155, 0.1651, 0.9889], ["S", 0.5191, 0.1661, 0.1137], ["W", 0.0178, 0.832, 0.0511], ["S", 0.6826, 0.4984, 0.9883], ["S", 0.6852, 0.4994, 0.1127], ["W", 0.0174, 0.3324, 0.0505], ["S", 0.6838, 0.9983, 0.9877], ["S", 0.6841, 0.9989, 0.1125], ["In", 0.1822, 0.0288, 0.451], ["In", 0.2334, 0.5899, 0.6051], ["O", 0.4527, 0.454, 0.5902], ["O", 0.4439, 0.37, 0.3322], ["O", 0.1272, 0.6267, 0.4342], ["O", 0.0428, 0.5419, 0.3269], ["In", 0.1252, 0.0852, 0.7043], ["O", 0.8722, 0.9878, 0.8691], ["In", 0.4984, 0.2364, 0.7721], ["In", 0.0943, 0.4504, 0.4798], ["In", 0.8449, 0.9017, 0.5442], ["O", 0.2855, 0.8639, 0.3671], ["O", 0.392, 0.0878, 0.2775], ["In", 0.1723, 0.0059, 0.5839], ["O", 0.0072, 0.101, 0.5719], ["O", 0.0816, 0.8107, 0.868], ["O", 0.1656, 0.6868, 0.6668], ["In", 0.8995, 0.1795, 0.6137], ["O", 0.6825, 0.0343, 0.6288], ["O", 0.7685, 0.1424, 0.2302], ["O", 0.3502, 0.7037, 0.8894], ["O", 0.5725, 0.1159, 0.4828], ["O", 0.6155, 0.5462, 0.6957], ["O", 0.2653, 0.8005, 0.7946], ["O", 0.2916, 0.0559, 0.736], ["O", 0.2496, 0.4601, 0.5297], ["O", 0.9676, 0.2688, 0.3301], ["O", 0.2464, 0.4617, 0.4069], ["O", 0.6543, 0.196, 0.3597], ["In", 0.0528, 0.7176, 0.3715], ["In", 0.6527, 0.5223, 0.3204], ["O", 0.7431, 0.4062, 0.2789], ["O", 0.3375, 0.9569, 0.5942], ["O", 0.386, 0.4742, 0.8853], ["In", 0.3368, 0.7073, 0.4055], ["In", 0.5985, 0.8069, 0.318], ["In", 0.9061, 0.8244, 0.8496], ["Er", 0.4747, 0.0452, 0.4035], ["O", 0.611, 0.8702, 0.8204], ["In", 0.4963, 0.9548, 0.7944], ["In", 0.1554, 0.6681, 0.858], ["In", 0.2748, 0.6712, 0.735], ["O", 0.1791, 0.6938, 0.2237], ["In", 0.9847, 0.2115, 0.2506], ["O", 0.2595, 0.1784, 0.6374], ["O", 0.9182, 0.313, 0.4346], ["In", 0.5077, 0.6681, 0.8452], ["O", 0.8665, 0.3217, 0.6701], ["O", 0.8268, 0.558, 0.6278], ["O", 0.1262, 0.3772, 0.6326], ["O", 0.7194, 0.3787, 0.7999], ["O", 0.1603, 0.1485, 0.3791], ["O", 0.7364, 0.7874, 0.6107], ["Er", 0.2036, 0.3536, 0.8248], ["In", 0.8382, 0.7601, 0.6742], ["O", 0.8136, 0.5459, 0.3767], ["O", 0.9834, 0.4005, 0.2184], ["In", 0.078, 0.7358, 0.4954], ["O", 0.4412, 0.7288, 0.477], ["O", 0.0577, 0.4555, 0.8609], ["O", 0.5518, 0.8931, 0.3895], ["In", 0.1887, 0.4638, 0.3249], ["O", 0.5159, 0.4464, 0.4722], ["O", 0.9823, 0.2307, 0.7958], ["O", 0.3449, 0.5667, 0.7868], ["In", 0.3695, 0.3641, 0.4084], ["O", 0.6313, 0.3193, 0.5675], ["In", 0.6141, 0.1692, 0.2782], ["O", 0.3594, 0.6744, 0.3223], ["In", 0.2829, 0.9174, 0.6734], ["In", 0.0448, 0.3198, 0.7119], ["In", 0.9636, 0.5734, 0.2526], ["O", 0.7, 0.7213, 0.5007], ["O", 0.7164, 0.83, 0.7187], ["O", 0.2178, 0.3, 0.7395], ["In", 0.656, 0.8369, 0.444], ["In", 0.9035, 0.8506, 0.2713], ["O", 0.8639, 0.5594, 0.4909], ["In", 0.4834, 0.5988, 0.53], ["In", 0.2082, 0.9781, 0.8124], ["O", 0.8226, 0.9484, 0.3234], ["O", 0.0862, 0.5887, 0.5495], ["O", 0.0668, 0.8957, 0.659], ["O", 0.7042, 0.6652, 0.8408], ["O", 0.2933, 0.9086, 0.4814], ["O", 0.9433, 0.1054, 0.6933], ["O", 0.4781, 0.4091, 0.7887], ["O", 0.0106, 0.9552, 0.781], ["In", 0.2309, 0.2988, 0.5801], ["O", 0.6771, 0.9563, 0.5234], ["O", 0.2686, 0.1668, 0.5212], ["O", 0.0494, 0.059, 0.2505], ["O", 0.019, 0.8333, 0.4277], ["O", 0.5597, 0.2602, 0.6923], ["In", 0.6581, 0.1458, 0.6871], ["In", 0.7819, 0.1532, 0.4865], ["O", 0.0238, 0.8758, 0.5313], ["In", 0.883, 0.3457, 0.8085], ["In", 0.7318, 0.5966, 0.4449], ["O", 0.8608, 0.0236, 0.4483], ["O", 0.6801, 0.6924, 0.2747], ["O", 0.4303, 0.0824, 0.8302], ["In", 0.4109, 0.477, 0.7202], ["O", 0.5389, 0.9376, 0.2739], ["O", 0.2046, 0.3382, 0.2686], ["O", 0.7015, 0.1233, 0.7664], ["Er", 0.8207, 0.0013, 0.7754], ["In", 0.9496, 0.1043, 0.3766], ["O", 0.3826, 0.6217, 0.6772], ["O", 0.0521, 0.4963, 0.7498], ["O", 0.8934, 0.6643, 0.7369], ["In", 0.8534, 0.4582, 0.5604], ["In", 0.7003, 0.5495, 0.7742], ["O", 0.3903, 0.1821, 0.4266], ["In", 0.5832, 0.8165, 0.6532], ["In", 0.5927, 0.4123, 0.6322], ["Er", 0.3162, 0.8524, 0.2827], ["O", 0.8787, 0.6846, 0.2113], ["In", 0.4881, 0.2521, 0.506], ["In", 0.9493, 0.5456, 0.6884], ["O", 0.0492, 0.7895, 0.2954], ["O", 0.4401, 0.7434, 0.5834], ["O", 0.2097, 0.1615, 0.8541], ["Er", 0.2587, 0.1803, 0.2969], ["In", 0.8545, 0.3721, 0.3635], ["O", 0.9019, 0.2974, 0.5454], ["O", 0.4548, 0.905, 0.7092], ["O", 0.6313, 0.6679, 0.3884], ["In", 0.4556, 0.9104, 0.533], ["H", 0.8929, 0.3449, 0.2013], ["H", 0.7055, 0.0405, 0.2328], ["H", 0.1978, 0.6294, 0.2042], ["H", 0.7773, 0.6293, 0.2082], ["H", 0.2739, 0.1823, 0.8834], ["H", 0.9661, 0.0666, 0.8748], ["H", 0.4431, 0.4301, 0.887], ["H", 0.3239, 0.6311, 0.916]]}, "definitions": "The barrier for holes is the channel's valence edge less the insulator's, and that for electrons is the insulator's conduction edge less the channel's. By our own rule, the glass's valence edge passes over one filled level for every 20 anions, which in oxides usually puts it 0.2 to 0.7 eV under the highest, and with nitrogen can put it further. Its conduction edge passes over up to as many empty levels that are spread over fewer than ten atoms.", "run_times": ["r²SCAN and HSE06 on the channel in our DFT code, 2 runs (3 to 12 atoms): 22 to 28 s each on 16 vCPUs (AMD EPYC, Intel Xeon).", "melt, quench and vibrations of the glass with PET-MAD, 6 runs (115 atoms): 1,859 to 2,438 s each on 4 vCPUs (AMD EPYC).", "r²SCAN relaxation of the glass in our DFT code, 6 runs (115 atoms): 182 to 419 s each on 16 vCPUs (AMD EPYC).", "levels of the glass in our DFT code, once with HSE06 and twice with dielectric-dependent PBE0, 6 runs (115 atoms): 327 to 996 s each on 16 vCPUs (AMD EPYC, Intel Xeon).", "melt and quench of the film with PET-MAD, 16 runs (137 atoms): 881 to 2,602 s each on 4 vCPUs (AMD EPYC, Intel Xeon).", "relaxation of the sheet on the film with PET-MAD and D3, 16 runs (173 atoms): 223 to 581 s each on 4 vCPUs (AMD EPYC, Intel Xeon).", "r²SCAN+rVV10 relaxation of the stack in our DFT code, 16 runs (173 atoms): 62 to 186 s each on 16 vCPUs (AMD EPYC, Intel Xeon)."]}